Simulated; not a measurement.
{"formula": "Rb2HgI2F2", "space_group": "I4/mmm", "property": "electric field gradients and quadrupole couplings", "method": {"name": "r²SCAN+rVV10", "program": "dft", "known_error": "These runs use's own PAW data, which differ from the ground state's."}, "notes": ["The gradients are for atoms at rest. Vzz is the tensor's principal value of largest size. A coupling is the size of eQVzz/h, for the isotope's tabulated quadrupole moment Q (Stone, IAEA, INDC(NDS)-0833, 2021).", "Spin–orbit coupling is left out, which can move the gradients at and beside Hg and I. In our tests it moved some heavy elements' by next to nothing, and Bi's in Bi₂Se₃ by over half.", "We haven't compared a gradient at Hg with measurement, so the known error doesn't cover it.", "The remaining notes are on the crystal's structure and ground state.", "The gap of a halide in r²SCAN+rVV10 is typically 25 to 35% too narrow, by our tests.", "With spin–orbit coupling a gap in r²SCAN+rVV10 is usually too narrow, so it needn't be nearer the real one than the gap without."], "values": {"sites": {"Rb": {"Vzz_1e21_V_per_m2": 3.93, "asymmetry": 0.0, "isotope": "87Rb", "quadrupole_coupling_size_MHz": 12.7, "highest_NQR_line_MHz": 6.34}, "Hg": {"Vzz_1e21_V_per_m2": -22.4, "asymmetry": 0.0, "Vzz_axis": "along c", "isotope": "201Hg", "quadrupole_coupling_size_MHz": 209, "highest_NQR_line_MHz": 105}, "I": {"Vzz_1e21_V_per_m2": 50.0, "asymmetry": 0.0, "isotope": "127I", "quadrupole_coupling_size_MHz": 832, "highest_NQR_line_MHz": 250}, "F": {"Vzz_1e21_V_per_m2": 6.97, "asymmetry": 0.32}}}, "structure": {"cell": {"a": 4.913, "c": 16.689}, "sites": [["Rb", "4e", 0, 0, 0.3978], ["Hg", "2a", 0, 0, 0], ["I", "4e", 0, 0, 0.1665], ["F", "4c", 0, 0.5, 0]], "relaxed_in": "r²SCAN+rVV10", "starting_structure": "a calculated one from the Alexandria database"}, "ground_state": {"method": "r²SCAN+rVV10", "program": "dft", "energy_above_hull_meV_per_atom": 0, "magnetic_order": "none"}, "run_times": {"this_property": ["r²SCAN+rVV10 single point with electric field gradients (7 atoms, 243 k-points): 20 s on 4 vCPUs (Intel Xeon)."]}}